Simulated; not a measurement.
{"formula": "NaTlThCl6", "space_group": "P-31c", "property": "relaxed structure and formation energy", "method": {"name": "r²SCAN+rVV10", "program": "our DFT code"}, "notes": ["A learned potential took the relaxation's first steps, and DFT finished it. No distortion of lower symmetry was looked for, except any that an order of spins or orbitals brings, so the crystal may be unstable against one.", "The values with spin–orbit coupling rest on a further run, with no atom moved. All the others leave it out. In our tests on ThN and ThTe, the coupling raised the formation energy by 0.01 eV per atom in our DFT code, but by 0.06 and 0.03 in VASP.", "The hull is built from a list of measured and predicted phases of these elements, in the same method. Most of those were relaxed by a learned potential and then loosely by DFT, which in a few left the potential's cell as it was.", "In our tests the cohesive energies of Th to Cm missed by up to 1 eV per atom.", "Without spin–orbit coupling, which lowers free atoms of Tl, Pb, Bi and Po, the cohesive energy is too high.", "The formation energy is relative to bcc Na, hcp Tl, fcc Th and Cl₂ molecules.", "Our list of phases has no other structure of this formula, so none was compared.", "Thorium has no stable isotope, so this crystal is radioactive.", "Without spin–orbit coupling, the gap in r²SCAN+rVV10 of a halide of Tl or Pb is typically about 10% too narrow.", "With spin–orbit coupling a gap in r²SCAN+rVV10 is usually too narrow, so it needn't be nearer the real one than the gap without."], "values": {"formation_energy_eV_per_atom": -2.151, "energy_above_hull_meV_per_atom": 58, "cohesive_energy_eV_per_atom": 4.12, "band_gap_eV": 4.28, "gap_is_direct": true, "least_direct_gap_eV": 4.28, "density_g_per_cm3": 3.87, "volume_Å3_per_atom": 32.06, "magnetic_order": "none", "formation_energy_with_spin_orbit_eV_per_atom": -2.13, "band_gap_with_spin_orbit_eV": 4.14, "least_direct_gap_with_spin_orbit_eV": 4.14, "dimensions_of_bonding": 3, "is_polar": false, "nearest_neighbours_Å": {"Th–Cl": 2.69, "Na–Cl": 2.78, "Tl–Cl": 3.16}, "neighbours": {"Na": "6 Cl at 2.78 Å [NaCl₆ octahedron, angles 80 to 96°]", "Tl": "6 Cl at 3.16 Å [TlCl₆ octahedron, angles 87 to 93°]", "Th": "6 Cl at 2.69 Å [ThCl₆ octahedron, angles 83 to 96°]", "Cl": "1 Th at 2.69 Å, 1 Na at 2.78 Å and 1 Tl at 3.16 Å"}, "lowest_mixture_of_other_formulas": [{"formula": "Tl2ThCl6", "space_group": "C2/c", "share_of_atoms": 0.5, "formation_energy_eV_per_atom": -2.025, "structure_is_by_analogy": true}, {"formula": "ThCl4", "space_group": "I4_1/a", "share_of_atoms": 0.278, "formation_energy_eV_per_atom": -2.589, "structure_is_from": "the Materials Project"}, {"formula": "NaCl", "space_group": "Fm-3m", "share_of_atoms": 0.222, "formation_energy_eV_per_atom": -2.147, "structure_is_from": "the Materials Project"}], "energy_above_that_mixture_meV_per_atom": 58}, "structure": {"cell": {"a": 7.153, "c": 13.025}, "sites": [["Na", "2c", "1/3", "2/3", 0.25], ["Tl", "2b", 0, 0, 0], ["Th", "2d", "2/3", "1/3", 0.25], ["Cl", "12i", 0.0088, 0.3746, 0.6322]], "relaxed_in": "r²SCAN+rVV10", "before_relaxation": {"source": "a calculated one from the Alexandria database", "space_group": "P-31c", "cell": {"a": 7.279, "c": 13.777}, "sites": [["Na", "2c", "1/3", "2/3", 0.25], ["Tl", "2b", 0, 0, 0], ["Th", "2d", "2/3", "1/3", 0.25], ["Cl", "12i", 0.0164, 0.3741, 0.6388]]}}, "notes_on_the_results": {"notes": ["Through its 6 Cl, Na shares edges with 3 Th, and corners with 6 Tl. Through its 6 Cl, Tl shares corners with 6 Na and 6 Th. Through its 6 Cl, Th shares edges with 3 Na, and corners with 6 Tl.", "No moments survive from a start with parallel spins.", "The band gap is direct, at Γ."], "on_the_method": {"known_error": "On compounds with a large volume per atom in our tests, it missed measured formation enthalpies by 0.06 eV per atom and volumes by 1.7% on average. Its competing phases and elements may have used any of our builds. Put on one zero, their energies agreed within 0.13 meV per atom in nine of ten, but about one magnetic run in fifty ended in another state."}}, "run_times": {"relaxation_and_ground_state": ["The learned potential PET-MAD, first guess at the structure, which DFT may not use (18 atoms): 10 s on 4 vCPUs (AMD EPYC).", "Our DFT code, r²SCAN+rVV10 single point (18 atoms, 32 k-points, spin-polarised): 13 s on 16 vCPUs (Intel Xeon).", "Our DFT code, r²SCAN+rVV10 single point (18 atoms, 12 k-points): 7 s on 4 vCPUs (AMD EPYC).", "Our DFT code, r²SCAN+rVV10 relaxation, 2 runs (18 atoms): 7 s (75 k-points, 2 steps) and 13 s (32 k-points, 7 steps) on 16 vCPUs (Intel Xeon).", "Our DFT code, r²SCAN+rVV10 single point with band energies (18 atoms, 32 k-points, bands at 24 k-points): 9 s on 16 vCPUs (Intel Xeon).", "Our DFT code, r²SCAN+rVV10 single point with band energies (18 atoms, 32 k-points, bands at 3 k-points): 9 s on 4 vCPUs (AMD EPYC).", "Our DFT code, r²SCAN+rVV10+SOC single point with band energies, 2 runs (18 atoms, 12 k-points): 16 s (bands at 6 k-points) and 23 s (with a search for the band edges over many further k-points) on 16 vCPUs (Intel Xeon).", "Together these used 23 vCPU-minutes."]}}